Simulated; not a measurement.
{"formula": "BeSnAs2", "space_group": "I-42d", "property": "lattice thermal conductivity", "of": {"temperature_K": 600}, "method": {"name": "the phonons' Boltzmann equation with three-phonon, four-phonon and isotope scattering, and wave-like tunnelling between branches, on forces from r²SCAN", "program": "The DFT code, phono3py 4.13 and FourPhonon 1.3, with our own scripts for the force constants", "known_error": "In our test of r²SCAN near 300 K on 44 crystals that are bonded in three dimensions, it lay typically 13% above single crystals' measured values and 50% above polycrystals', and one in ten was off by a factor of 2."}, "notes": ["The crystal is taken as perfectly ordered, and any mixing of its elements on one kind of site, as in a solid solution, would usually lower the conductivity, and greatly if their masses differ widely.", "The conductivity is a mean over directions, for the perfect lattice as it is at 0 K, whether or not that survives to this temperature.", "The force constants were fitted to the forces in 140 randomly displaced supercells, with Born charges found by perturbation theory with r²SCAN.", "The strongest bonds set the cubic forces' share, which says little of a loosely held atom.", "The carriers' medians are weighted by the heat that each mode carries, and that of the free path needn't be the product of the other two. These medians follow whichever modes still carry the heat, so more scattering can raise them.", "Branches are counted from the lowest at each wavevector.", "The phonons' mesh has 1,210 wavevectors, and a listed mode's share of the heat is that of all its equivalent wavevectors together. The modes nearest Γ also stand for the longer waves that the mesh misses, so their shares, and those of the lowest frequencies, depend on the mesh. The four-phonon rates are sampled at random, so the lifetime and share of a mode that is scattered mostly that way can be far off.", "Tunnelling between branches is in the conductivity, and is left out of the shares of the heat and of the medians.", "The grains' walls are taken to scatter every phonon. The values by axis within one grain have the bulk crystal's tunnelling.", "Wavevectors q are in the reciprocal axes of the conventional cell.", "The values leave out spin–orbit coupling.", "The remaining notes are on the crystal's structure and ground state.", "With spin–orbit coupling a gap in r²SCAN is usually too narrow, so it needn't be nearer the real one than the gap without."], "values": {"conductivity_W_per_m_K": 11, "conductivity_by_axis_W_per_m_K": {"a": 12, "b": 12, "c": 11}, "isotopically_pure_conductivity_W_per_m_K": 12, "conductivity_in_100_nm_grains_W_per_m_K": 5.3, "conductivity_by_axis_within_one_100_nm_grain_W_per_m_K": {"a": 5.6, "b": 5.6, "c": 4.7}, "frequency_below_which_heat_is_carried_in_100_nm_grains_cm-1": {"50%": 67, "90%": 160}, "percent_of_heat_by_the_lowest_three_branches_in_100_nm_grains": 61, "lattice_thermal_diffusivity_mm2_per_s": 6.4, "isochoric_heat_capacity_MJ_per_m3_K": 1.8, "heat_carriers": {"median_free_path_nm": 100, "median_speed_km_per_s": 2.4, "median_lifetime_ps": 39, "percent_of_heat_capacity_that_carries_half_the_heat": 0.86}, "frequency_below_which_heat_is_carried_cm-1": {"50%": 49, "90%": 123}, "percent_of_heat_by_frequency_cm-1": {"0 to 20": 16, "20 to 40": 27, "40 to 60": 21, "60 to 80": 17, "80 to 100": 7, "100 to 120": 2, "120 to 140": 3, "140 to 160": 3, "over 160": 5}, "percent_of_heat_by_branch": {"1": 32, "2": 20, "3": 27, "4": 4, "5": 3, "6": 3, "7 to 24": 11}, "modes_that_carry_the_most_heat": [{"branch": 3, "at": "q = (1/11, 0, 0)", "equivalent_wavevectors": 4, "frequency_cm-1": 25, "speed_km_per_s": 4.6, "lifetime_ps": 320, "percent_of_heat": 8.1}, {"branch": 1, "at": "q = (1/11, 0, 1/5)", "equivalent_wavevectors": 8, "frequency_cm-1": 20, "speed_km_per_s": 2.4, "lifetime_ps": 540, "percent_of_heat": 7.1}, {"branch": 1, "at": "q = (1/11, 1/11, 0)", "equivalent_wavevectors": 4, "frequency_cm-1": 18, "speed_km_per_s": 2.4, "lifetime_ps": 600, "percent_of_heat": 3.6}, {"branch": 3, "at": "q = (0, 0, 1/5)", "equivalent_wavevectors": 2, "frequency_cm-1": 27, "speed_km_per_s": 4.5, "lifetime_ps": 240, "percent_of_heat": 3.4}, {"branch": 2, "at": "q = (1/11, 0, 0)", "equivalent_wavevectors": 4, "frequency_cm-1": 18, "speed_km_per_s": 3.2, "lifetime_ps": 180, "percent_of_heat": 2.2}, {"branch": 3, "at": "q = (1/11, 0, 1/5)", "equivalent_wavevectors": 8, "frequency_cm-1": 40, "speed_km_per_s": 4.7, "lifetime_ps": 41, "percent_of_heat": 2.0}, {"branch": 1, "at": "q = (1/11, 0, 0)", "equivalent_wavevectors": 4, "frequency_cm-1": 17, "speed_km_per_s": 3.2, "lifetime_ps": 130, "percent_of_heat": 1.5}, {"branch": 3, "at": "q = (2/11, 1/11, 1/5)", "equivalent_wavevectors": 16, "frequency_cm-1": 65, "speed_km_per_s": 4.0, "lifetime_ps": 28, "percent_of_heat": 1.4}], "heat_capacity_weighted_anharmonic_linewidth_percent_of_frequency": 0.83, "cubic_forces_at_classical_thermal_displacements_percent_of_harmonic": 23, "four_phonon_percent_of_heat_carrying_phonons_scattering": 15, "tunnelling_percent_of_conductivity": 1}, "structure": {"cell": {"a": 5.613, "c": 11.295}, "sites": [["Be", "4a", 0, 0, 0], ["Sn", "4b", 0, 0, 0.5], ["As", "8d", 0.1974, 0.25, 0.125]], "relaxed_in": "r²SCAN", "starting_structure": "a calculated one from the Materials Project"}, "ground_state": {"method": "r²SCAN", "program": "dft", "energy_above_hull_meV_per_atom": 0, "magnetic_order": "none"}, "notes_on_the_results": {"notes": ["The conductivity would be 22% higher without four-phonon scattering, and 1% lower in the relaxation-time approximation.", "Our own correction for the longest sound waves, which phono3py's mesh samples poorly, gives 13% of the conductivity.", "By the fitted force constants, the lowest optical mode at Γ is 83 cm⁻¹, moving the atoms mostly perpendicular to c, with 58% of its kinetic energy on Sn and 41% on As; and the lowest mode of the waves that double the cell, at q = (1/2, 1/2, 0), is 61 cm⁻¹, with 57% of its kinetic energy on Sn and 42% on As.", "A separate calculation of its harmonic spectrum, by frozen waves, found no imaginary mode at its own wavevectors.", "The remaining notes are on the crystal's structure and ground state.", "At its size, the gap in r²SCAN is typically 20 to 40% too narrow, by our tests, and can be under half the real one."]}, "run_times": {"this_property": ["Drawing of randomly displaced supercells: 1 s on 4 vCPUs (Intel Xeon).", "r²SCAN single point, 54 runs: from 8 s (40 atoms, 9 k-points) to 19 s (24 atoms, 32 k-points) on 16 vCPUs (AMD EPYC), summing to 10 min.", "r²SCAN single point, 90 runs: from 15 s (24 atoms, 12 k-points) to 40 s (32 atoms, 12 k-points) on 4 vCPUs (AMD EPYC), summing to 34 min.", "r²SCAN DFPT permittivity and Born charges with their ground state (8 atoms, 147 k-points, 8×8×8 k-mesh for the density and further k-points of its own for the field's response): 7.1 min on 4 vCPUs (Intel Xeon Platinum 8488C).", "phono3py and FourPhonon, phonon Boltzmann transport with three-phonon scattering and randomly sampled four-phonon processes, after a fit of force constants to given forces (8 atoms, 1,210 three-phonon q-points): 2.8 min on 16 vCPUs (AMD EPYC).", "Together these used 6.2 vCPU-hours."]}}